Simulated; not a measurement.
{"formula": "Ag2CrO4", "space_group": "Fddd", "property": "band gap", "method": {"name": "HSE06, without phonons or spin–orbit coupling, but for the values that name the coupling", "program": "dft", "known_error": "In our tests on eight compounds of Cr, Fe, Co or Ni without moments, HSE06's gap was always wider than the measured one, by 0.5 to 2.3 eV, about as much as it lay above plain r²SCAN's."}, "values": {"band_gap_eV": 1.66, "gap_type": "direct", "valence_top_at": "Γ", "conduction_bottom_at": "Γ", "least_direct_gap_eV": 1.66, "band_gap_with_spin_orbit_eV": 1.65}, "measured": ["Measured on Ag2CrO4 (Pnma): band gap 1.75 eV.", "Measured on Ag2CrO4 (Pnma): band gap 1.75 eV (powder).", "Measured on Ag2CrO4 (orthorhombic, Pnma): band gap 1.76 eV (powder, UV-vis diffuse reflectance)."], "structure": {"origin_choice": 2, "cell": {"a": 6.415, "b": 9.897, "c": 12.155}, "sites": [["Ag", "16f", 0.125, 0.471, 0.125], ["Cr", "8a", 0.125, 0.125, 0.125], ["O", "32h", 0.0244, 0.2761, 0.4517]], "relaxed_in": "r²SCAN", "starting_structure": "a calculated one from the Open Quantum Materials Database"}, "ground_state": {"method": "r²SCAN", "program": "dft", "energy_above_hull_meV_per_atom": 8, "band_gap_eV": 0.73, "magnetic_order": "none"}, "notes_on_the_results": {"notes": ["The gap with spin–orbit coupling is HSE06's, less the 0.01 eV that the coupling takes from the gap in r²SCAN on this structure.", "The remaining notes are on the crystal's structure and ground state.", "The crystal lies 8 meV per atom above another structure of this formula, one built by analogy with a form of Ag₂MoO₄, in space group Fd-3m.", "Another structure of this formula, a measured one (COD 1509782) in space group Pnma, lies 6 meV per atom below the crystal."]}, "run_times": {"this_property": ["HSE06 single point with band energies (14 atoms, 105 k-points, bands at 2 k-points): 25 s on 16 vCPUs (AMD EPYC).", "r²SCAN+SOC single point with band energies (14 atoms, 105 k-points, with a search for the band edges over many further k-points): 18 s on 16 vCPUs (AMD EPYC).", "Together these used 11 vCPU-minutes.", "Of these, the runs added for a study of the band edges with spin–orbit coupling (methods run: r²SCAN+SOC) used 4.8 vCPU-minutes.", "A calculation may also rest on runs that weren't added for it."]}}